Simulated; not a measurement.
{"material": "amorphous Sc₀.₇Tb₀.₃O₁.₅ on SiGe", "family": "amorphous insulators on silicon, germanium and other cubic channels", "design": {"channel": "SiGe", "host": "Sc", "guest": "Tb", "share": 0.3, "nitrogen": 0}, "what": "one periodic stack of amorphous Sc₀.₇Tb₀.₃O₁.₅ and SiGe(001), with two interfaces", "formula": "Sc35Tb15Ge44O91Si44", "method": "A stack is periodic, with two abrupt interfaces on SiGe(001), and has no native oxide, interlayer, hydrogen or fixed charge. The insulator has just enough extra anions to take the electrons of the faces' cut bonds. The channel is an unstrained, ordered cell of eight atoms, and not a random alloy. The insulator was melted and quenched between the faces by the learned potential PET-MAD, with every mass set to 25 u, under restraints that keep the channel whole, its back bonds free of anions, the anions apart and the film unpolarised. Then r²SCAN relaxed it for up to about eight steps at one k-point, with the channel's inner planes held, and lined up the two sides by the potentials at their atoms. The insulator's edges are medians over 6 cells of the glass alone, which PET-MAD quenched and r²SCAN relaxed. They are from PBE0 with 1/ε∞ of exact exchange, in one snapshot of PET-MAD's zero-point and 300 K vibrations. The channel's edges are HSE06's at r²SCAN's lattice, with the valence edge raised as spin–orbit coupling raises r²SCAN's. The code is our DFT code, but for the channel's lattice and spin–orbit shift and the glass's ε∞, which are VASP's.", "check_against_measurements": {"summary": "This method failed its check, against internal photoemission from one group on 12 channels and photoemission from seven groups on silicon. Between channels, a change in the insulator's conduction edge over the channel's valence edge was 0.68 eV off (root mean square), where 0.5 was allowed and predicting no change gives 0.70. A change of insulator was 0.69 eV off for electrons, against 0.64, and 0.87 for holes, against 0.92. Without silica, both were about twice as far off as predicting no change. Against internal photoemission, the conduction edges of insulators other than silica lay 0.5 eV too low on silicon, on average, and 0.5 eV too high on germanium. Barriers for holes were 0.7 eV too high on average, and Al₂O₃'s and HfO₂'s on silicon 0.9 to 2.3 eV too high. Nine of the alloy channels weren't compared, SiGe among them. The channel's gap, which the barrier for electrons subtracts, is unchecked, as are the density, the permittivity and the bonds.", "properties": {}}, "known_limit": "Where our DFT code holds a lanthanide's 4f shell in the core, it uses pslibrary's PAW files with an added f projector. That projector was set by agreement with VASP, so a repeat in VASP isn't wholly independent.", "caveats": ["The potential feels no long-range field, and it sets where the ions near the interface end up, and so the interface's dipole. Melting eight pairs again in r²SCAN moved their mean barriers by up to 0.7 eV, and the standard errors leave that out.", "A stack has a gap if r²SCAN gives it over 0.3 eV at its one k-point. The others are averaged in, and the mean is unsound if they are the majority.", "The learned potential treated Tb as Y. DFT has Tb with its 4f shell in the core, so the edges leave out any 4f levels.", "By our own rule, a cell is partly crystallised if its cations' strongest Bragg peak is over half a perfect crystal's. Glassy ones have 0.15 to 0.4 of it, and some lie between.", "The hybrid's gaps of these glasses can miss those of real films by about 2 eV either way. Silica's is 9.9 eV against a measured 8.9 (Afanas'ev and Stesmans, 2000)."], "this_stack": {"electron_barrier_ev": 1.905, "hole_barrier_ev": 2.948, "r2scan_gap_at_one_k_point_ev": 0.961}, "mean_of_all_stacks": {"electron_barrier_ev": 2.136, "hole_barrier_ev": 2.717, "percent_with_a_gap": 80.0}, "partly_crystallised": false, "strongest_bragg_peak_of_the_cations": 0.304, "mean_atom_of_the_channel_faces": {"bonds_to_insulator_anions": 2.0, "bonds_to_insulator_cations": 0.0, "bonds_along_the_face": 0.0, "share_with_under_four_bonds": 0.0}, "largest_force_left_ev_angstrom": 0.054, "quench_ps": 13.8, "structure_from_learned_potential": {"lattice_angstrom": [[11.106, 0.0, 0.0], [0.0, 11.106, 0.0], [0.0, 0.0, 32.515]], "sites_fractional": [["Si", 0.0345, 0.9946, 0.4414], ["Ge", 0.2407, 0.2211, 0.4361], ["Si", 0.0056, 0.4913, 0.421], ["Ge", 0.2784, 0.785, 0.4336], ["Si", 0.4955, 0.9915, 0.4296], ["Ge", 0.7862, 0.286, 0.4249], ["Si", 0.5434, 0.518, 0.4288], ["Ge", 0.7399, 0.7332, 0.42], ["Si", 0.1315, 0.3612, 0.3861], ["Ge", 0.3844, 0.1264, 0.3867], ["Si", 0.1275, 0.8776, 0.388], ["Ge", 0.3884, 0.6257, 0.3904], ["Si", 0.6325, 0.3827, 0.3821], ["Ge", 0.8933, 0.1125, 0.3927], ["Si", 0.618, 0.8763, 0.3839], ["Ge", 0.8875, 0.623, 0.3803], ["Si", 0.0044, 0.2421, 0.3438], ["Ge", 0.2492, 0.0043, 0.3434], ["Si", 0.0099, 0.755, 0.3422], ["Ge", 0.2515, 0.5014, 0.3454], ["Si", 0.506, 0.2519, 0.3428], ["Ge", 0.7508, 0.0051, 0.3449], ["Si", 0.4999, 0.7494, 0.3421], ["Ge", 0.7525, 0.5046, 0.339], ["Si", 0.1223, 0.125, 0.2989], ["Ge", 0.3778, 0.375, 0.2989], ["Si", 0.1223, 0.625, 0.2989], ["Ge", 0.3778, 0.875, 0.2989], ["Si", 0.6223, 0.125, 0.2989], ["Ge", 0.8778, 0.375, 0.2989], ["Si", 0.6223, 0.625, 0.2989], ["Ge", 0.8778, 0.875, 0.2989], ["Si", 0.0027, 0.0, 0.2562], ["Ge", 0.2472, 0.25, 0.2562], ["Si", 0.0027, 0.5, 0.2562], ["Ge", 0.2472, 0.75, 0.2562], ["Si", 0.5027, 0.0, 0.2562], ["Ge", 0.7472, 0.25, 0.2562], ["Si", 0.5027, 0.5, 0.2562], ["Ge", 0.7472, 0.75, 0.2562], ["Si", 0.1223, 0.375, 0.2135], ["Ge", 0.3778, 0.125, 0.2135], ["Si", 0.1223, 0.875, 0.2135], ["Ge", 0.3778, 0.625, 0.2135], ["Si", 0.6223, 0.375, 0.2135], ["Ge", 0.8778, 0.125, 0.2135], ["Si", 0.6223, 0.875, 0.2135], ["Ge", 0.8778, 0.625, 0.2135], ["Si", 0.0027, 0.25, 0.1708], ["Ge", 0.2472, 0.0, 0.1708], ["Si", 0.0027, 0.75, 0.1708], ["Ge", 0.2472, 0.5, 0.1708], ["Si", 0.5027, 0.25, 0.1708], ["Ge", 0.7472, 0.0, 0.1708], ["Si", 0.5027, 0.75, 0.1708], ["Ge", 0.7472, 0.5, 0.1708], ["Si", 0.1223, 0.125, 0.1281], ["Ge", 0.3778, 0.375, 0.1281], ["Si", 0.1223, 0.625, 0.1281], ["Ge", 0.3778, 0.875, 0.1281], ["Si", 0.6223, 0.125, 0.1281], ["Ge", 0.8778, 0.375, 0.1281], ["Si", 0.6223, 0.625, 0.1281], ["Ge", 0.8778, 0.875, 0.1281], ["Si", 0.0041, 0.0042, 0.086], ["Ge", 0.2439, 0.2514, 0.0849], ["Si", 0.001, 0.5054, 0.0828], ["Ge", 0.2467, 0.7535, 0.0835], ["Si", 0.505, 0.0013, 0.084], ["Ge", 0.7464, 0.2512, 0.0843], ["Si", 0.4958, 0.5064, 0.0871], ["Ge", 0.7539, 0.748, 0.0843], ["Si", 0.1148, 0.3725, 0.0406], ["Ge", 0.3865, 0.1369, 0.0428], ["Si", 0.1312, 0.8934, 0.0419], ["Ge", 0.3815, 0.6322, 0.0412], ["Si", 0.6175, 0.3862, 0.0462], ["Ge", 0.8873, 0.1317, 0.0428], ["Si", 0.628, 0.8734, 0.0419], ["Ge", 0.8957, 0.6444, 0.0367], ["Si", 0.0169, 0.2326, 0.9943], ["Ge", 0.2455, 0.038, 0.9962], ["Si", 0.0098, 0.8005, 0.9932], ["Ge", 0.2646, 0.482, 0.0019], ["Si", 0.4855, 0.2845, 0.0007], ["Ge", 0.7803, 0.9836, 0.002], ["Si", 0.5252, 0.7373, 0.9975], ["Ge", 0.7294, 0.529, 0.0066], ["O", 0.3467, 0.1384, 0.6465], ["Sc", 0.7292, 0.6474, 0.5758], ["O", 0.773, 0.4177, 0.9725], ["O", 0.3842, 0.9104, 0.4514], ["Tb", 0.9467, 0.3371, 0.83], ["O", 0.2532, 0.9066, 0.6413], ["Sc", 0.9535, 0.6174, 0.8728], ["Sc", 0.5888, 0.285, 0.6929], ["Sc", 0.8707, 0.4017, 0.5097], ["O", 0.7274, 0.154, 0.7168], ["O", 0.1186, 0.2425, 0.8362], ["O", 0.3116, 0.0328, 0.9453], ["O", 0.7455, 0.2725, 0.4769], ["O", 0.5363, 0.0619, 0.5532], ["Sc", 0.6872, 0.5643, 0.8657], ["Tb", 0.5071, 0.4528, 0.5335], ["Sc", 0.1503, 0.5587, 0.6605], ["O", 0.5281, 0.0378, 0.8829], ["O", 0.2492, 0.2837, 0.7647], ["Sc", 0.783, 0.0951, 0.6586], ["O", 0.5466, 0.5955, 0.6814], ["O", 0.998, 0.4422, 0.6836], ["O", 0.3087, 0.8162, 0.8683], ["O", 0.2798, 0.9211, 0.5559], ["Sc", 0.4813, 0.2041, 0.5986], ["O", 0.6041, 0.2842, 0.5538], ["Tb", 0.8434, 0.927, 0.8167], ["Sc", 0.1465, 0.112, 0.7929], ["Sc", 0.2161, 0.0518, 0.6013], ["O", 0.3227, 0.6137, 0.6472], ["O", 0.8343, 0.5124, 0.6135], ["Tb", 0.2783, 0.7155, 0.9304], ["Sc", 0.3175, 0.7755, 0.6088], ["O", 0.8022, 0.6549, 0.7092], ["Tb", 0.0873, 0.8771, 0.8638], ["Sc", 0.1273, 0.8494, 0.5339], ["O", 0.1332, 0.2469, 0.6844], ["O", 0.7424, 0.7862, 0.7829], ["O", 0.7448, 0.4915, 0.5383], ["O", 0.001, 0.4401, 0.8857], ["O", 0.5281, 0.2234, 0.9576], ["O", 0.2138, 0.0601, 0.7336], ["O", 0.9626, 0.4379, 0.7687], ["Sc", 0.6647, 0.222, 0.8437], ["O", 0.799, 0.0344, 0.5275], ["Sc", 0.3014, 0.3071, 0.8257], ["O", 0.5627, 0.57, 0.5866], ["O", 0.9949, 0.1957, 0.7539], ["O", 0.092, 0.5641, 0.451], ["Tb", 0.4336, 0.9763, 0.6704], ["Tb", 0.3775, 0.0518, 0.5137], ["Sc", 0.1031, 0.3805, 0.7356], ["Sc", 0.744, 0.358, 0.5907], ["O", 0.0475, 0.9597, 0.5791], ["O", 0.4575, 0.8112, 0.961], ["Tb", 0.6031, 0.0301, 0.7548], ["O", 0.4883, 0.9082, 0.7954], ["O", 0.5498, 0.0654, 0.469], ["Sc", 0.0135, 0.591, 0.5814], ["O", 0.8992, 0.89, 0.9802], ["Tb", 0.8761, 0.6367, 0.7754], ["O", 0.2206, 0.7591, 0.4838], ["Sc", 0.0598, 0.0924, 0.7074], ["O", 0.9164, 0.738, 0.56], ["O", 0.4808, 0.2881, 0.8441], ["O", 0.5973, 0.0768, 0.6412], ["O", 0.0347, 0.4788, 0.5307], ["O", 0.4769, 0.1399, 0.7209], ["O", 0.0371, 0.9797, 0.8088], ["Tb", 0.6334, 0.9262, 0.59], ["O", 0.8572, 0.2424, 0.6333], ["O", 0.0141, 0.9298, 0.4861], ["O", 0.3065, 0.4828, 0.5228], ["O", 0.138, 0.1541, 0.9832], ["O", 0.1022, 0.7796, 0.9562], ["Sc", 0.564, 0.7536, 0.781], ["O", 0.9459, 0.2501, 0.9516], ["O", 0.9363, 0.9961, 0.6769], ["O", 0.5008, 0.4444, 0.4675], ["O", 0.4223, 0.6413, 0.7668], ["Sc", 0.1861, 0.4737, 0.8933], ["O", 0.3971, 0.3742, 0.5908], ["O", 0.6842, 0.7934, 0.5436], ["Tb", 0.4674, 0.372, 0.9075], ["O", 0.8306, 0.2195, 0.8785], ["Tb", 0.3598, 0.6358, 0.8351], ["O", 0.1645, 0.6896, 0.5612], ["Sc", 0.8902, 0.0742, 0.9126], ["O", 0.9018, 0.4051, 0.4443], ["Sc", 0.8278, 0.2861, 0.7462], ["Sc", 0.2113, 0.1393, 0.8979], ["Sc", 0.6666, 0.148, 0.5139], ["Sc", 0.4121, 0.9562, 0.8473], ["O", 0.2923, 0.2271, 0.4875], ["Sc", 0.6545, 0.7352, 0.6809], ["Sc", 0.4771, 0.4902, 0.6322], ["O", 0.8125, 0.589, 0.9082], ["O", 0.1349, 0.656, 0.8838], ["Tb", 0.9387, 0.8496, 0.6263], ["O", 0.8831, 0.9239, 0.8797], ["O", 0.3884, 0.3852, 0.9826], ["O", 0.3207, 0.1604, 0.5659], ["O", 0.2051, 0.5352, 0.9553], ["O", 0.4267, 0.3781, 0.6966], ["O", 0.7307, 0.0389, 0.9535], ["O", 0.7321, 0.3932, 0.7093], ["Sc", 0.3154, 0.2171, 0.7081], ["O", 0.559, 0.6651, 0.8366], ["O", 0.2505, 0.4733, 0.8327], ["Sc", 0.9236, 0.1083, 0.5716], ["O", 0.6402, 0.6214, 0.4421], ["O", 0.8075, 0.8042, 0.461], ["O", 0.8308, 0.5381, 0.8302], ["O", 0.7022, 0.068, 0.8108], ["O", 0.7433, 0.7703, 0.6286], ["O", 0.2084, 0.5204, 0.7183], ["O", 0.4806, 0.8398, 0.6235], ["Sc", 0.1779, 0.5851, 0.505], ["Sc", 0.8331, 0.509, 0.6763], ["O", 0.968, 0.7428, 0.8249], ["O", 0.0892, 0.195, 0.5929], ["Tb", 0.2246, 0.3361, 0.558], ["O", 0.0376, 0.6797, 0.6386], ["O", 0.0694, 0.0425, 0.9038], ["O", 0.2738, 0.0714, 0.8423], ["O", 0.8156, 0.0029, 0.6064], ["O", 0.1227, 0.448, 0.6106], ["O", 0.2778, 0.3095, 0.8971], ["O", 0.6189, 0.6327, 0.9826], ["Tb", 0.5253, 0.021, 0.9446], ["Sc", 0.8346, 0.3863, 0.9191], ["Sc", 0.8333, 0.8569, 0.5157], ["O", 0.6614, 0.3976, 0.888], ["Sc", 0.3893, 0.5553, 0.7145], ["O", 0.5762, 0.8688, 0.7143], ["O", 0.3798, 0.5569, 0.8983], ["O", 0.7624, 0.3023, 0.8008], ["Sc", 0.0299, 0.3114, 0.637], ["O", 0.6005, 0.3374, 0.6347], ["O", 0.131, 0.1026, 0.4481], ["O", 0.8619, 0.2723, 0.5516]]}, "structure_after_r2scan": {"lattice_angstrom": [[11.106, 0.0, 0.0], [0.0, 11.106, 0.0], [0.0, 0.0, 32.515]], "sites_fractional": [["Si", 0.0334, 0.9951, 0.4377], ["Ge", 0.2391, 0.2217, 0.4336], ["Si", 0.9936, 0.4819, 0.4201], ["Ge", 0.2692, 0.7768, 0.4315], ["Si", 0.4863, 0.9828, 0.4273], ["Ge", 0.7758, 0.2785, 0.4235], ["Si", 0.5357, 0.5138, 0.4269], ["Ge", 0.7364, 0.726, 0.4206], ["Si", 0.1267, 0.3594, 0.3852], ["Ge", 0.3825, 0.1246, 0.3854], ["Si", 0.1235, 0.8728, 0.3865], ["Ge", 0.3832, 0.6242, 0.3898], ["Si", 0.6274, 0.3784, 0.3814], ["Ge", 0.8883, 0.1119, 0.3923], ["Si", 0.6179, 0.8704, 0.3844], ["Ge", 0.8828, 0.6202, 0.38], ["Si", 0.0014, 0.2399, 0.343], ["Ge", 0.2468, 0.0011, 0.3426], ["Si", 0.006, 0.7513, 0.3413], ["Ge", 0.2487, 0.4996, 0.3447], ["Si", 0.5035, 0.2497, 0.3416], ["Ge", 0.7483, 0.0014, 0.3445], ["Si", 0.4977, 0.7472, 0.3419], ["Ge", 0.7488, 0.501, 0.3386], ["Si", 0.1223, 0.125, 0.2989], ["Ge", 0.3778, 0.375, 0.2989], ["Si", 0.1223, 0.625, 0.2989], ["Ge", 0.3778, 0.875, 0.2989], ["Si", 0.6223, 0.125, 0.2989], ["Ge", 0.8778, 0.375, 0.2989], ["Si", 0.6223, 0.625, 0.2989], ["Ge", 0.8778, 0.875, 0.2989], ["Si", 0.0027, 0.0, 0.2562], ["Ge", 0.2472, 0.25, 0.2562], ["Si", 0.0027, 0.5, 0.2562], ["Ge", 0.2472, 0.75, 0.2562], ["Si", 0.5027, 0.0, 0.2562], ["Ge", 0.7472, 0.25, 0.2562], ["Si", 0.5027, 0.5, 0.2562], ["Ge", 0.7472, 0.75, 0.2562], ["Si", 0.1223, 0.375, 0.2135], ["Ge", 0.3778, 0.125, 0.2135], ["Si", 0.1223, 0.875, 0.2135], ["Ge", 0.3778, 0.625, 0.2135], ["Si", 0.6223, 0.375, 0.2135], ["Ge", 0.8778, 0.125, 0.2135], ["Si", 0.6223, 0.875, 0.2135], ["Ge", 0.8778, 0.625, 0.2135], ["Si", 0.0027, 0.25, 0.1708], ["Ge", 0.2472, 0.0, 0.1708], ["Si", 0.0027, 0.75, 0.1708], ["Ge", 0.2472, 0.5, 0.1708], ["Si", 0.5027, 0.25, 0.1708], ["Ge", 0.7472, 0.0, 0.1708], ["Si", 0.5027, 0.75, 0.1708], ["Ge", 0.7472, 0.5, 0.1708], ["Si", 0.1223, 0.125, 0.1281], ["Ge", 0.3778, 0.375, 0.1281], ["Si", 0.1223, 0.625, 0.1281], ["Ge", 0.3778, 0.875, 0.1281], ["Si", 0.6223, 0.125, 0.1281], ["Ge", 0.8778, 0.375, 0.1281], ["Si", 0.6223, 0.625, 0.1281], ["Ge", 0.8778, 0.875, 0.1281], ["Si", 0.0014, 0.0047, 0.0861], ["Ge", 0.2412, 0.2516, 0.0851], ["Si", 0.9993, 0.5048, 0.0824], ["Ge", 0.2456, 0.7532, 0.0839], ["Si", 0.5036, 0.0003, 0.0843], ["Ge", 0.7444, 0.2521, 0.0845], ["Si", 0.4942, 0.5045, 0.0868], ["Ge", 0.7531, 0.7474, 0.0842], ["Si", 0.1083, 0.3671, 0.0398], ["Ge", 0.3815, 0.1333, 0.0431], ["Si", 0.1241, 0.8878, 0.0422], ["Ge", 0.3751, 0.6275, 0.0406], ["Si", 0.6117, 0.3812, 0.0453], ["Ge", 0.8802, 0.1283, 0.0422], ["Si", 0.6212, 0.8683, 0.0419], ["Ge", 0.8905, 0.6408, 0.0356], ["Si", 0.0098, 0.2244, 0.9931], ["Ge", 0.2367, 0.0326, 0.9984], ["Si", 0.0018, 0.798, 0.9929], ["Ge", 0.2565, 0.476, 0.0019], ["Si", 0.477, 0.2791, 0.0002], ["Ge", 0.7718, 0.9781, 0.0025], ["Si", 0.5188, 0.7302, 0.9974], ["Ge", 0.7229, 0.5249, 0.0068], ["O", 0.3201, 0.1163, 0.6434], ["Sc", 0.706, 0.6269, 0.5761], ["O", 0.7697, 0.4119, 0.9733], ["O", 0.3735, 0.9021, 0.4479], ["Tb", 0.9152, 0.3228, 0.83], ["O", 0.2143, 0.8882, 0.6396], ["Sc", 0.9291, 0.6013, 0.8726], ["Sc", 0.5624, 0.2579, 0.691], ["Sc", 0.8521, 0.3842, 0.5088], ["O", 0.7006, 0.1287, 0.7156], ["O", 0.0866, 0.2323, 0.8295], ["O", 0.3006, 0.0173, 0.9471], ["O", 0.7324, 0.258, 0.4752], ["O", 0.5125, 0.0457, 0.5517], ["Sc", 0.6622, 0.5466, 0.8653], ["Tb", 0.4835, 0.4348, 0.5318], ["Sc", 0.123, 0.5326, 0.6605], ["O", 0.5088, 0.0264, 0.8833], ["O", 0.2264, 0.2611, 0.7635], ["Sc", 0.7553, 0.0701, 0.6571], ["O", 0.5196, 0.5728, 0.6811], ["O", 0.9722, 0.4168, 0.6826], ["O", 0.2873, 0.8064, 0.869], ["O", 0.2537, 0.9148, 0.5527], ["Sc", 0.455, 0.1843, 0.5969], ["O", 0.5805, 0.266, 0.552], ["Tb", 0.82, 0.9084, 0.817], ["Sc", 0.1207, 0.0944, 0.7918], ["Sc", 0.1924, 0.0368, 0.5991], ["O", 0.2941, 0.5919, 0.6468], ["O", 0.8103, 0.4894, 0.6139], ["Tb", 0.2662, 0.7046, 0.9306], ["Sc", 0.2772, 0.7517, 0.609], ["O", 0.7778, 0.6306, 0.7085], ["Tb", 0.0635, 0.86, 0.8657], ["Sc", 0.1096, 0.8428, 0.5291], ["O", 0.1083, 0.2234, 0.6826], ["O", 0.7158, 0.7673, 0.7817], ["O", 0.7263, 0.4719, 0.5381], ["O", 0.9771, 0.4259, 0.8858], ["O", 0.5144, 0.2137, 0.957], ["O", 0.1894, 0.038, 0.732], ["O", 0.9299, 0.4146, 0.7665], ["Sc", 0.6381, 0.1986, 0.8446], ["O", 0.779, 0.0181, 0.5258], ["Sc", 0.2733, 0.2844, 0.8263], ["O", 0.5414, 0.5457, 0.5863], ["O", 0.969, 0.1725, 0.7503], ["O", 0.0741, 0.5561, 0.4514], ["Tb", 0.3989, 0.9532, 0.6702], ["Tb", 0.356, 0.0435, 0.5102], ["Sc", 0.0736, 0.3537, 0.7353], ["Sc", 0.7188, 0.3392, 0.589], ["O", 0.0136, 0.9365, 0.5749], ["O", 0.45, 0.7997, 0.9599], ["Tb", 0.5764, 0.006, 0.7538], ["O", 0.4592, 0.8879, 0.7961], ["O", 0.5365, 0.0549, 0.4675], ["Sc", 0.9906, 0.5713, 0.5804], ["O", 0.8931, 0.8898, 0.9795], ["Tb", 0.8521, 0.6183, 0.7749], ["O", 0.2126, 0.7475, 0.4819], ["Sc", 0.0363, 0.0683, 0.7052], ["O", 0.8816, 0.7106, 0.5622], ["O", 0.4555, 0.2689, 0.8442], ["O", 0.5674, 0.0545, 0.641], ["O", 0.0175, 0.4607, 0.53], ["O", 0.449, 0.116, 0.7192], ["O", 0.0146, 0.9609, 0.8092], ["Tb", 0.5975, 0.9033, 0.5899], ["O", 0.832, 0.2149, 0.631], ["O", 0.0117, 0.9311, 0.482], ["O", 0.2863, 0.4734, 0.5229], ["O", 0.1317, 0.1472, 0.9799], ["O", 0.0884, 0.7743, 0.9542], ["Sc", 0.5362, 0.7332, 0.7808], ["O", 0.9352, 0.2372, 0.9507], ["O", 0.9087, 0.9738, 0.6752], ["O", 0.4874, 0.4428, 0.4655], ["O", 0.3952, 0.6216, 0.7656], ["Sc", 0.1632, 0.4604, 0.8936], ["O", 0.3722, 0.3561, 0.5898], ["O", 0.6562, 0.7733, 0.5429], ["Tb", 0.4435, 0.3567, 0.9066], ["O", 0.8061, 0.2019, 0.8788], ["Tb", 0.3303, 0.6215, 0.8341], ["O", 0.137, 0.6802, 0.559], ["Sc", 0.8731, 0.0617, 0.9134], ["O", 0.889, 0.3958, 0.443], ["Sc", 0.7993, 0.261, 0.746], ["Sc", 0.1977, 0.1194, 0.9043], ["Sc", 0.6487, 0.1335, 0.5126], ["Sc", 0.3885, 0.9471, 0.8478], ["O", 0.2875, 0.2277, 0.4857], ["Sc", 0.6297, 0.7106, 0.6818], ["Sc", 0.4522, 0.4682, 0.6316], ["O", 0.7875, 0.576, 0.907], ["O", 0.1151, 0.6408, 0.8825], ["Tb", 0.9123, 0.8271, 0.6248], ["O", 0.8633, 0.9105, 0.8803], ["O", 0.3789, 0.3786, 0.9817], ["O", 0.2955, 0.1476, 0.5634], ["O", 0.1919, 0.5254, 0.9552], ["O", 0.4017, 0.3546, 0.6947], ["O", 0.7185, 0.0305, 0.9538], ["O", 0.7042, 0.366, 0.708], ["Sc", 0.289, 0.1979, 0.7076], ["O", 0.5328, 0.6429, 0.8351], ["O", 0.2276, 0.4545, 0.8332], ["Sc", 0.8957, 0.0875, 0.5713], ["O", 0.6367, 0.6124, 0.4406], ["O", 0.8057, 0.7853, 0.4636], ["O", 0.807, 0.519, 0.8299], ["O", 0.6751, 0.0463, 0.8107], ["O", 0.7128, 0.7487, 0.6288], ["O", 0.1822, 0.4925, 0.7179], ["O", 0.4406, 0.8189, 0.6215], ["Sc", 0.1598, 0.5762, 0.5044], ["Sc", 0.8063, 0.4824, 0.6764], ["O", 0.9411, 0.726, 0.8249], ["O", 0.0632, 0.1726, 0.5915], ["Tb", 0.1994, 0.3242, 0.5566], ["O", 0.0186, 0.6581, 0.6371], ["O", 0.0516, 0.0293, 0.9037], ["O", 0.2529, 0.0674, 0.8433], ["O", 0.784, 0.9778, 0.6047], ["O", 0.0971, 0.4259, 0.6098], ["O", 0.2503, 0.2922, 0.8966], ["O", 0.6144, 0.6281, 0.9819], ["Tb", 0.5144, 0.0078, 0.9459], ["Sc", 0.8141, 0.3711, 0.9193], ["Sc", 0.8069, 0.8376, 0.519], ["O", 0.6399, 0.3812, 0.8882], ["Sc", 0.3624, 0.5317, 0.714], ["O", 0.5473, 0.8443, 0.714], ["O", 0.3589, 0.5422, 0.8971], ["O", 0.7324, 0.2797, 0.8005], ["Sc", 0.0034, 0.288, 0.6356], ["O", 0.5748, 0.314, 0.6331], ["O", 0.1356, 0.0981, 0.4451], ["O", 0.8384, 0.2539, 0.5505]]}, "definitions": "The barrier for holes is the channel's valence edge less the insulator's, and that for electrons is the insulator's conduction edge less the channel's. By our own rule, the glass's valence edge passes over one filled level for every 20 anions, which in oxides usually puts it 0.2 to 0.7 eV under the highest, and with nitrogen can put it further. Its conduction edge passes over up to as many empty levels that are spread over fewer than ten atoms.", "run_times": ["r²SCAN and HSE06 on the channel's crystal in our DFT code (8 atoms): 40 s on 16 vCPUs (AMD EPYC).", "melt, quench and vibrations of the glass with PET-MAD, 6 runs (100 atoms): 2,070 to 2,131 s each on 4 vCPUs (Intel Xeon).", "r²SCAN relaxation of the glass in our DFT code, 6 runs (100 atoms): 109 to 478 s each on 16 vCPUs (AMD EPYC).", "levels of the glass in our DFT code, once with HSE06 and twice with dielectric-dependent PBE0, 6 runs (100 atoms): 231 to 417 s each on 16 vCPUs (AMD EPYC, Intel Xeon).", "melt and quench of the insulator on the channel with PET-MAD, 10 runs (229 atoms): 654 to 1,283 s each on 16 vCPUs (AMD EPYC, Intel Xeon).", "r²SCAN relaxation of the stack in our DFT code, 10 runs (229 atoms): 220 to 817 s each on 16 vCPUs (AMD EPYC, Intel Xeon)."]}